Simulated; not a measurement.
{"formula": "K2Sn(OH)6", "space_group": "R-3", "property": "Seebeck coefficient against doping and temperature", "of": {"carriers": "electrons"}, "method": {"name": "Boltzmann equation at a constant relaxation time, on HSE06's bands with spin–orbit coupling, as our own script fitted them to its levels and r²SCAN's", "program": "The DFT code and BoltzTraP2 26.3.1", "known_error": "In our only tests with gaps over 1 eV in r²SCAN, on three oxides and TiCoSb, whose gaps reach 2.2 eV, it fell short of all 14 measured coefficients, typically by a third."}, "notes": ["BoltzTraP2 interpolated the bands from 110 k-points that symmetry leaves distinct, and misses further points near the edges by about 1 meV.", "Each mass is that of one parabolic band with as many electrons and the same conductivity or Seebeck coefficient.", "The values without an axis are for grains of all orientations side by side.", "While one sign of carrier conducts, the coefficient depends on how the relaxation time changes with energy, and not on its length. The second set of values has scattering in proportion to the density of states, which in doped crystals missed measurements by more, nearly always falling short, and sometimes had the wrong sign.", "The highest power factor is sought among the dopings of 10¹⁷ to 10²¹ per cm³ that give the coefficient the carriers' own sign, and leave the Fermi level within 0.5 eV of the gap.", "Doping only moves the Fermi level in the static crystal's bands, which is crude at 10²¹ per cm³. Phonon drag and polarons are left out, and whether the crystal can be so doped or so heated isn't calculated.", "The remaining notes are on the crystal's structure and ground state.", "The gap in r²SCAN is typically 20 to 30% too narrow, by our tests."], "caution": "Some of these results are doubtful; see the notes after them.", "values": {"net_doping_per_cm3": [1e+18, 1e+19, 1e+20, 1e+21], "seebeck_coefficient_microvolt_per_K": {"300 K": [-385, -196, -60, null], "600 K": [-475, -280, -111, null], "900 K": [-528, -332, -151, null]}, "seebeck_coefficient_with_scattering_by_density_of_states_microvolt_per_K": {"300 K": [-336, -155, -38, null], "600 K": [-427, -234, -76, null], "900 K": [-479, -283, -110, null]}, "seebeck_coefficient_by_axis_microvolt_per_K": {"a": {"300 K": [-385, -196, -60, null], "600 K": [-475, -280, -111, null], "900 K": [-528, -331, -150, null]}, "c": {"300 K": [-385, -196, -60, null], "600 K": [-475, -280, -111, null], "900 K": [-528, -332, -151, null]}}, "conductivity_over_relaxation_time_1e18_per_ohm_m_s": {"300 K": [0.065, 0.64, 6.2, null], "600 K": [0.063, 0.63, 6.1, null], "900 K": [0.062, 0.62, 6.0, null]}, "conductivity_over_relaxation_time_by_axis_1e18_per_ohm_m_s": {"a": {"300 K": [0.064, 0.64, 6.1, null], "600 K": [0.062, 0.62, 6.0, null], "900 K": [0.061, 0.61, 5.9, null]}, "c": {"300 K": [0.066, 0.66, 6.3, null], "600 K": [0.065, 0.65, 6.3, null], "900 K": [0.063, 0.63, 6.1, null]}}, "fermi_level_above_the_conduction_band_bottom_eV": {"300 K": [-0.05, 0.02, 0.17, null], "600 K": [-0.15, -0.03, 0.16, null], "900 K": [-0.28, -0.1, 0.14, null]}, "conductivity_mass_in_electron_masses": {"300 K": [0.44, 0.44, 0.46, null], "600 K": [0.45, 0.45, 0.46, null], "900 K": [0.46, 0.46, 0.47, null]}, "seebeck_mass_in_electron_masses": {"300 K": [0.43, 0.43, 0.44, null], "600 K": [0.43, 0.43, 0.44, null], "900 K": [0.44, 0.44, 0.44, null]}, "highest_power_factor_over_relaxation_time_1e10_W_per_m_K2_s": {"300 K": 2.7, "600 K": 7.6, "900 K": 14}, "doping_at_that_power_factor_per_cm3": {"300 K": 3e+19, "600 K": 7e+19, "900 K": 1e+20}, "seebeck_coefficient_at_that_power_factor_microvolt_per_K": {"300 K": -130, "600 K": -132, "900 K": -135}, "gap_of_these_bands_eV": 5.72}, "structure": {"cell": {"a": 6.553, "c": 12.604}, "sites": [["K", "6c", 0, 0, 0.2884], ["Sn", "3a", 0, 0, 0], ["O", "18f", 0.04, 0.4611, 0.7598], ["H", "18f", 0.0043, 0.562, 0.8038]], "relaxed_in": "r²SCAN", "starting_structure": "a measured one from the Crystallography Open Database"}, "ground_state": {"method": "r²SCAN", "program": "dft", "energy_above_hull_meV_per_atom": 0, "magnetic_order": "none"}, "notes_on_the_results": {"notes": ["The bands are r²SCAN's, corrected by a fit to HSE06's own levels at 54 k-points. Near the edges the fit misses a point that is left out of it by about 4 meV, on average.", "The bands have a gap of 5.72 eV, against a gap of 4.61 eV in r²SCAN with spin–orbit coupling.", "Within 0.3 eV of their bottom, the conduction bands have minima at Γ (one valley).", "A null Seebeck coefficient at one doping is where the Fermi level would lie over 0.5 eV beyond the gap, which wasn't calculated."]}, "run_times": {"this_property": ["r²SCAN+SOC single point with band energies, 4 runs (15 atoms, 4×4×4 k-mesh): from 6 s (bands at 8 k-points) to 13 s (bands at 60 k-points) on 16 vCPUs (AMD EPYC), summing to 38 s.", "Gaussian-process model of a hybrid's correction to the bands, 3 runs: 1 to 2 s each on 4 vCPUs (Intel Xeon), summing to 4 s.", "HSE06+SOC single point with band energies, 2 runs (15 atoms, 32 k-points, light settings): 88 s (bands at 20 k-points) and 1.7 min (bands at 26 k-points) on 16 vCPUs (AMD EPYC).", "BoltzTraP2, band interpolation and Boltzmann transport (15 atoms, 11 bands, 110 irreducible k-points): 6 s on 4 vCPUs (Intel Xeon).", "BoltzTraP2, band interpolation and search for valleys (15 atoms, 11 bands, 110 irreducible k-points): 3 s on 4 vCPUs (Intel Xeon).", "Together these used 62 vCPU-minutes."]}}